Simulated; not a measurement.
{"property": "binding energies and charge levels of a defect pair", "host": "monoclinic HfO₂", "formula": "HfO2", "space_group": "P2_1/c", "defect": "Mg on a site of Hf next to W on a site of Hf", "symbol": "Mg_Hf–W_Hf", "method": "The defects' values and the gaps are calculated by DFT, and not measured. The main ones are the hybrid HSE06's, with PBE0's and r²SCAN's beside them where those were obtained. The program is the DFT code, a plane-wave PAW code, at 420 eV, with one mean-value k-point in each supercell. In every functional the cell is held at r²SCAN's lattice, and the host's sites and the distances between them are r²SCAN's. At each charge r²SCAN relaxed many starts in the small cell (sites, bonds made or broken, spins and random moves), and the best of those in the main cell. HSE06 then relaxed the best few at the charges that might be stable, with further starts where a carrier might settle on one atom. PBE0, whose gap is wider, relaxed HSE06's lowest states again. Charged cells have Kumagai and Oba's correction (Phys. Rev. B 89, 195205), by our own code, with the static permittivity. Band edges are the perfect crystal's in the same functional, a hybrid's from a coarse mesh plus r²SCAN's change to a fine one, and they aren't shifted to the measured gap. As a check of the size, r²SCAN's lowest structures were relaxed again in the large cell. There is no spin–orbit coupling, dispersion term or vibrational energy. Each run's spin is collinear and fixed. Open shells with no net spin were tried only on dangling bonds in a covalent crystal, or where some moments had turned over by themselves. Holes on separate anions were mostly tried only with parallel spins, so their net spin is undecided.", "known_error": "Against 60 measured levels of pairs, most of them in Si and none a deep one in an oxide, this method's HSE06 missed by 0.09 eV on average and by at most 0.42, so close levels or spins may be in the wrong order, and 14 of the 60 came out metastable or at or beyond a band's edge. Against 18 measured binding energies HSE06 missed by 0.21 eV on average and by at most 0.74, nearly always binding too strongly. Other functionals' values weren't checked against measurements. Levels in wide-gap oxides and nitrides are probably less sure, since they move with the share of exact exchange. The large cell moved about 95% of r²SCAN's levels and bindings by 0.09 eV or less, though it tends to move a layered host's further. Searching 61 defects again, with three times the random moves, found a lower state in HSE06 for 5 of them, by 0.2 to 0.5 eV, and at 7 of 183 stable charges.", "definitions": "The two parts are nearest neighbours of their kinds of site, and an interstitial lies beside its partner or on an atom beside it. A binding energy is the separate parts' energy less the pair's, so it's positive where they attract. At a fixed charge the parts share it in the cheapest way that their counted states allow, which may leave a hole (h⁺) or an electron (e⁻) to the crystal. At a given Fermi level each has its own stable charge, and electrons come and go at that level. A neutral defect is the lowest of its neutral state and its charged ones with their carriers given to the crystal, at the band's edge or self-trapped. Each charge has the lowest sites, shape and spin that were found for it, so a level may join states on unlike sites. Levels are thermodynamic. Stable charges, structures and unlabelled values are HSE06's. A level at or just beyond an edge is of a localised state, and may lie inside the real gap, above all where HSE06's is too narrow. Another functional's values are for the same charges, from its own valence band, and may lie outside its own gap. They're left out where no such state was obtained in it, or its lowest isn't counted. A state isn't counted if a carrier has over 30% of its weight spread on the far half of the atoms, so shallow, hydrogen-like levels are missing, and such a donor or acceptor shows as charged across the gap. Nor is one in which the host breaks down at an extreme charge, by joining its anions with more holes than the parts bring or by further atoms leaving their sites, though most that have a milder charge's shape do count, as do most pairs with v_O at +2. Such states weren't searched in full. A state's energy is its cell's less the perfect cell's, with its electrons exchanged at the valence band's top and no reservoir for its atoms. Its nearest atoms are in Å from its middle. An atom's moment is the spin in its share of the cell, which can be a neighbour's dangling bond's. A small v is a vacancy.", "notes_with_values_in_HSE06_unless_they_name_another_method": ["Some of these results are doubtful; see the notes after them."], "band_gap_eV": {"HSE06": 5.69, "PBE0": 6.45, "r2SCAN": 4.59}, "binding_energies": {"at_fixed_charge": [{"reaction": "Mg_Hf(0) + W_Hf(+2) → Mg_Hf–W_Hf(+2)", "binding_eV": {"HSE06": 0.32, "PBE0": 0.32, "r2SCAN": 0.3, "r2SCAN_in_the_large_cell": 0.31}}, {"reaction": "Mg_Hf(-2) + W_Hf(+2) → Mg_Hf–W_Hf(0)", "binding_eV": {"HSE06": 1.19, "PBE0": 1.2, "r2SCAN": 1.15, "r2SCAN_in_the_large_cell": 1.14}}, {"reaction": "Mg_Hf(-2) + W_Hf(+1) → Mg_Hf–W_Hf(-1)", "binding_eV": {"HSE06": 0.69, "PBE0": 0.69, "r2SCAN": 0.67, "r2SCAN_in_the_large_cell": 0.66}}, {"reaction": "Mg_Hf(-2) + W_Hf(0) → Mg_Hf–W_Hf(-2)", "binding_eV": {"HSE06": 0.16, "PBE0": 0.15, "r2SCAN": 0.16, "r2SCAN_in_the_large_cell": 0.14}}, {"reaction": "Mg_Hf(-2) + W_Hf(-1) → Mg_Hf–W_Hf(-3)", "binding_eV": {"HSE06": -0.29, "PBE0": -0.29, "r2SCAN": -0.27, "r2SCAN_in_the_large_cell": -0.3}}], "by_fermi_level_in_HSE06": [{"fermi_level": "the host's own trapped hole's", "reaction": "Mg_Hf(+2) + W_Hf(+2) + 2 e⁻ → Mg_Hf–W_Hf(+2)", "doubt": "Undecided, since in HSE06 it would move by -0.5 eV with the rearranged states that aren't counted.", "binding_eV": {"HSE06": -0.23}}, {"fermi_level": "mid-gap", "reaction": "Mg_Hf(-2) + W_Hf(+1) → Mg_Hf–W_Hf(0) + e⁻", "binding_eV": {"HSE06": 1.14}}, {"fermi_level": "the conduction band's bottom", "reaction": "Mg_Hf(-2) + W_Hf(-3) → Mg_Hf–W_Hf(-3) + 2 e⁻", "binding_eV": {"HSE06": -0.59}}], "between_neutral_defects_in_HSE06": {"binding_eV": {"HSE06": 4.81}, "with_their_carriers_in_the_crystal": []}, "further_apart_in_r2SCAN": {"charge": 0, "about": "Some pairings beyond nearest neighbours, on the nearest pair's kinds of site, each relaxed once at its spin, with no search. A negative energy means that it's bound more strongly.", "pairings": [{"sites_apart_Å": 4.54, "energy_above_the_nearest_pair_eV": {"r2SCAN": 0.51}}]}}, "stable_charges_in_HSE06": [2, 0, -1, -2, -3], "charge_transition_levels": [{"transition": "(+2/0)", "above_valence_band_eV": {"HSE06": 0.88, "PBE0": 1.26, "r2SCAN": 0.05, "r2SCAN_in_the_large_cell": 0.07}, "below_conduction_band_in_HSE06_eV": 4.81}, {"transition": "(0/-1)", "above_valence_band_eV": {"HSE06": 3.29, "PBE0": 3.67, "r2SCAN": 2.7, "r2SCAN_in_the_large_cell": 2.7}, "below_conduction_band_in_HSE06_eV": 2.39}, {"transition": "(-1/-2)", "above_valence_band_eV": {"HSE06": 4.0, "PBE0": 4.38, "r2SCAN": 3.31, "r2SCAN_in_the_large_cell": 3.32}, "below_conduction_band_in_HSE06_eV": 1.69}, {"transition": "(-2/-3)", "above_valence_band_eV": {"HSE06": 5.35, "PBE0": 5.75, "r2SCAN": 4.64, "r2SCAN_in_the_large_cell": 4.65}, "below_conduction_band_in_HSE06_eV": 0.34}], "levels_of_metastable_charges_between": [{"transition": "(+2/+1)", "above_valence_band_eV": {"HSE06": 1.12, "r2SCAN": 0.13}, "below_conduction_band_in_HSE06_eV": 4.57}, {"transition": "(+1/0)", "above_valence_band_eV": {"HSE06": 0.64, "r2SCAN": -0.03}, "below_conduction_band_in_HSE06_eV": 5.04}], "parts_alone": {"Mg_Hf": {"stable_charges_in_HSE06": [2, 1, 0, -2], "charge_transition_levels": [{"transition": "(+2/+1)", "above_valence_band_eV": {"HSE06": 0.16, "PBE0": 0.54}, "below_conduction_band_in_HSE06_eV": 5.53}, {"transition": "(+1/0)", "above_valence_band_eV": {"HSE06": 0.61, "PBE0": 0.99}, "below_conduction_band_in_HSE06_eV": 5.08}, {"transition": "(0/-2)", "above_valence_band_eV": {"HSE06": 1.32, "PBE0": 1.7, "r2SCAN": 0.48, "r2SCAN_in_the_large_cell": 0.48}, "below_conduction_band_in_HSE06_eV": 4.37}], "levels_of_metastable_charges_between": [{"transition": "(0/-1)", "above_valence_band_eV": {"HSE06": 1.61, "PBE0": 1.99, "r2SCAN": 0.58, "r2SCAN_in_the_large_cell": 0.6}, "below_conduction_band_in_HSE06_eV": 4.08}, {"transition": "(-1/-2)", "above_valence_band_eV": {"HSE06": 1.03, "PBE0": 1.42, "r2SCAN": 0.37, "r2SCAN_in_the_large_cell": 0.36}, "below_conduction_band_in_HSE06_eV": 4.66}]}, "W_Hf": {"stable_charges_in_HSE06": [2, 1, 0, -1, -3], "charge_transition_levels": [{"transition": "(+2/+1)", "above_valence_band_eV": {"HSE06": 2.79, "PBE0": 3.16, "r2SCAN": 2.22, "r2SCAN_in_the_large_cell": 2.22}, "below_conduction_band_in_HSE06_eV": 2.9}, {"transition": "(+1/0)", "above_valence_band_eV": {"HSE06": 3.46, "PBE0": 3.85, "r2SCAN": 2.8, "r2SCAN_in_the_large_cell": 2.8}, "below_conduction_band_in_HSE06_eV": 2.22}, {"transition": "(0/-1)", "above_valence_band_eV": {"HSE06": 4.91, "PBE0": 5.31, "r2SCAN": 4.21, "r2SCAN_in_the_large_cell": 4.21}, "below_conduction_band_in_HSE06_eV": 0.78}, {"transition": "(-1/-3)", "above_valence_band_eV": {"HSE06": 5.53, "PBE0": 5.93, "r2SCAN": 4.78, "r2SCAN_in_the_large_cell": 4.81}, "below_conduction_band_in_HSE06_eV": 0.15}], "levels_of_metastable_charges_between": [{"transition": "(-2/-3)", "above_valence_band_eV": {"HSE06": 5.29, "PBE0": 5.68, "r2SCAN": 4.73, "r2SCAN_in_the_large_cell": 4.78}, "below_conduction_band_in_HSE06_eV": 0.4}]}}, "states": [{"method": "HSE06", "charge": 2, "stable_for_fermi_levels_eV": [0.0, 0.88], "net_spin_μB": 0, "structure": "One Mg lies on a 7-fold site of Hf, with 7 O at 2.05 to 2.29 Å. One W lies on a 7-fold site of Hf, with 7 O at 1.85 to 2.21 Å. Those two atoms are 3.23 Å apart. Of the host's other atoms, these have drawn together: O–O from 2.79 to 1.46 Å. Of the host's other atoms, these have drawn apart: Hf–O from 2.14 to 3.04 Å.", "energy_eV": {"HSE06": 19140.584}, "of_which_Kumagai_Oba_correction_eV": -0.215, "nearest_atoms": ["Mg 1.08 1.18 0.21", "W -1.08 -1.18 -0.21", "O -2.22 0.14 0.43", "O -2.63 -2.27 -0.49", "O 0.34 -0.22 -1.11", "O -0.50 -2.58 1.04", "O -1.80 -0.58 -2.02", "O 2.85 0.21 0.55", "O 2.27 2.84 0.33", "O -0.05 -0.24 1.37", "O -0.06 -2.71 -1.42", "O -0.41 2.47 1.25", "O 2.19 2.41 1.72", "O 0.14 2.42 -1.46"], "next_state_found": {"method": "HSE06", "higher_by_eV": {"HSE06": 0.1}, "net_spin_μB": 0, "structure": "One Mg lies on a 7-fold site of Hf, with 7 O at 2.01 to 2.30 Å. One W lies on a 7-fold site of Hf, with 7 O at 1.88 to 2.16 Å. Those two atoms are 3.43 Å apart. Of the host's other atoms, these have drawn together: O–O from 2.79 to 1.46 Å. Of the host's other atoms, these have drawn apart: Hf–O from 2.14 to 3.05 Å."}}, {"method": "HSE06", "charge": 1, "stable_for_fermi_levels_eV": null, "net_spin_μB": 1, "structure": "One W lies on a 7-fold site of Hf, with 7 O at 1.79 to 2.23 Å. One Mg lies on a 7-fold site of Hf, with 7 O at 2.00 to 2.41 Å. Those two atoms are 3.46 Å apart. Its largest moments, in μB, are 0.88 on O.", "energy_eV": {"HSE06": 19141.702}, "of_which_Kumagai_Oba_correction_eV": -0.178}, {"method": "HSE06", "charge": 0, "stable_for_fermi_levels_eV": [0.88, 3.29], "net_spin_μB": 0, "structure": "One Mg lies on a 7-fold site of Hf, with 7 O at 2.04 to 2.39 Å. One W lies on a 7-fold site of Hf, with 7 O at 1.80 to 2.22 Å. Those two atoms are 3.25 Å apart.", "energy_eV": {"HSE06": 19142.346}, "of_which_Kumagai_Oba_correction_eV": 0, "nearest_atoms": ["Mg -1.18 0.21 -1.10", "W 1.18 -0.21 1.10", "O -0.25 0.87 1.00", "O 0.13 -1.59 1.78", "O 0.60 -0.76 -0.64", "O -0.06 1.78 -1.77", "O 1.90 1.19 2.42", "O 2.77 -1.23 0.23", "O -1.87 -1.21 -2.51", "O -2.68 1.38 -0.02", "O 2.32 -1.18 2.70", "O 2.30 1.32 -0.07", "O -2.30 -1.33 0.15", "O -2.43 1.37 -2.77"], "next_state_found": {"method": "HSE06", "higher_by_eV": {"HSE06": 0.04}, "net_spin_μB": 0, "structure": "One Mg lies on a 7-fold site of Hf, with 6 O at 1.99 to 2.22 Å. One W lies on a 7-fold site of Hf, with 7 O at 1.86 to 2.26 Å. Those two atoms are 3.51 Å apart."}}, {"method": "HSE06", "charge": -1, "stable_for_fermi_levels_eV": [3.29, 4.0], "net_spin_μB": 1, "structure": "One Mg lies on a 7-fold site of Hf, with 7 O at 2.04 to 2.46 Å. One W lies on a 7-fold site of Hf, with 7 O at 1.85 to 2.22 Å. Those two atoms are 3.19 Å apart. Its largest moments, in μB, are 0.74 on W.", "energy_eV": {"HSE06": 19145.639}, "of_which_Kumagai_Oba_correction_eV": 0.347, "nearest_atoms": ["Mg -1.18 0.20 -1.06", "W 1.18 -0.20 1.06", "O -0.28 0.94 0.92", "O 0.12 -1.64 1.78", "O 0.53 -0.84 -0.68", "O -0.08 1.77 -1.80", "O 2.78 -1.25 0.17", "O -1.90 -1.21 -2.52", "O 1.86 1.28 2.49", "O -2.73 1.38 -0.05", "O 2.29 1.33 -0.08", "O 2.33 -1.18 2.68", "O -2.33 -1.33 0.14", "O -2.45 1.38 -2.80"], "next_state_found": {"method": "HSE06", "higher_by_eV": {"HSE06": 0.06}, "net_spin_μB": 1, "structure": "One Mg lies on a 7-fold site of Hf, with 7 O at 2.06 to 2.45 Å. One W lies on a 7-fold site of Hf, with 7 O at 1.85 to 2.26 Å. Those two atoms are 3.80 Å apart. Its largest moments, in μB, are 0.74 on W."}}, {"method": "HSE06", "charge": -2, "stable_for_fermi_levels_eV": [4.0, 5.35], "net_spin_μB": 2, "structure": "One Mg lies on a 7-fold site of Hf, with 7 O at 2.02 to 2.54 Å. One W lies on a 7-fold site of Hf, with 7 O at 1.96 to 2.21 Å. Those two atoms are 3.16 Å apart. Its largest moments, in μB, are 1.47 on W.", "energy_eV": {"HSE06": 19149.636}, "of_which_Kumagai_Oba_correction_eV": 0.878, "nearest_atoms": ["Mg -1.20 0.18 -1.02", "W 1.20 -0.18 1.02", "O -0.43 0.90 0.88", "O 0.51 -0.87 -0.72", "O 0.01 -1.68 1.80", "O -0.12 1.76 -1.84", "O 2.82 -1.29 0.08", "O 2.26 1.35 -0.12", "O 1.84 1.30 2.49", "O -1.94 -1.22 -2.55", "O 2.31 -1.19 2.65", "O -2.84 1.37 -0.10", "O -2.39 -1.34 0.11", "O -2.50 1.37 -2.84"], "next_state_found": {"method": "HSE06", "higher_by_eV": {"HSE06": 0.23}, "net_spin_μB": 2, "structure": "One Mg lies on a 7-fold site of Hf, with 7 O at 2.04 to 2.44 Å. One W lies on a 7-fold site of Hf, with 7 O at 2.03 to 2.20 Å. Those two atoms are 3.46 Å apart. Its largest moments, in μB, are 1.49 on W."}}, {"method": "HSE06", "charge": -3, "stable_for_fermi_levels_eV": [5.35, 5.69], "net_spin_μB": 3, "structure": "One W lies on a 7-fold site of Hf, with 6 O at 1.99 to 2.26 Å. One Mg lies on a 7-fold site of Hf, with 7 O at 2.01 to 2.46 Å. Those two atoms are 3.03 Å apart. Its largest moments, in μB, are 2.20 on W, 0.11 on O and 0.10 on O.", "energy_eV": {"HSE06": 19154.986}, "of_which_Kumagai_Oba_correction_eV": 1.578, "nearest_atoms": ["W 1.17 -0.15 0.95", "Mg -1.17 0.15 -0.95", "O -0.54 0.87 0.94", "O 0.50 -0.96 -0.77", "O -0.05 1.71 -1.75", "O 0.11 -1.73 1.88", "O 2.34 1.35 -0.06", "O -1.89 -1.30 -2.46", "O 2.90 -1.35 0.18", "O -2.34 -1.40 0.20", "O 1.92 1.21 2.61", "O -2.89 1.34 0.01", "O -2.44 1.30 -2.72", "O 2.53 -1.43 2.98"], "next_state_found": {"method": "HSE06", "higher_by_eV": {"HSE06": 0.28}, "net_spin_μB": 1, "structure": "One W lies on a 7-fold site of Hf, with 7 O at 1.99 to 2.25 Å. One Mg lies on a 7-fold site of Hf, with 7 O at 2.01 to 2.60 Å. Those two atoms are 3.16 Å apart. Its largest moments, in μB, are 0.80 on W."}}, {"method": "HSE06", "charge": -4, "stable_for_fermi_levels_eV": null, "net_spin_μB": 2, "structure": "One W lies 0.43 Å from a 7-fold site of Hf, with 6 O at 2.01 to 2.42 Å. One Mg lies on a 7-fold site of Hf, with 7 O at 2.03 to 2.45 Å. Those two atoms are 2.98 Å apart. Its largest moments, in μB, are 1.79 on W.", "energy_eV": {"HSE06": 19161.211}, "of_which_Kumagai_Oba_correction_eV": 2.397}, {"method": "HSE06", "charge": -5, "stable_for_fermi_levels_eV": null, "net_spin_μB": 1, "structure": "One W lies 0.60 Å from a 7-fold site of Hf, with 6 O at 1.99 to 2.71 Å and 1 Hf at 2.69 Å. One Mg lies on a 7-fold site of Hf, with 7 O at 1.95 to 2.39 Å. Those two atoms are 3.01 Å apart. Its largest moments, in μB, are 0.84 on W.", "energy_eV": {"HSE06": 19167.139}, "of_which_Kumagai_Oba_correction_eV": 3.455}, {"method": "HSE06", "charge": -6, "stable_for_fermi_levels_eV": null, "net_spin_μB": 0, "structure": "One Mg lies on a 7-fold site of Hf, with 7 O at 2.03 to 2.56 Å. One W lies between the sites, with 4 O at 1.90 to 2.29 Å. A 7-fold site of Hf is empty, 3.37 Å from the Mg and 1.32 Å from the W. Those two atoms are 4.30 Å apart. Of the host's other atoms, these have drawn together: O–Hf from 3.57 to 2.87 Å.", "energy_eV": {"HSE06": 19173.322}, "of_which_Kumagai_Oba_correction_eV": 4.242}], "search": {"charges_tried": [-6, -5, -4, -3, -2, -1, 0, 1, 2, 3, 4], "r2SCAN_relaxations_in_the_small_cell": 712, "r2SCAN_relaxations_in_the_main_cell": 75, "HSE06_relaxations": 46}, "host_crystal": {"lattice": "relaxed in r²SCAN", "primitive_cell_Å": ["5.1140 0.0000 -0.0063", "0.0000 5.1815 0.0000", "-0.8642 0.0000 5.2243"], "atoms_Å": ["Hf 0.8923 0.2168 1.5230", "Hf 3.3574 4.9648 3.6950", "Hf 3.7896 2.8075 1.0828", "Hf 0.4602 2.3740 4.1351", "O -0.1845 3.8465 2.7241", "O 4.4343 1.3350 2.4938", "O 4.0022 1.2557 5.1060", "O 0.2476 3.9258 0.1120", "O 1.6318 0.8613 3.4243", "O 2.6180 4.3202 1.7937", "O 2.1859 3.4521 4.4058", "O 2.0639 1.7294 0.8121"], "static_permittivity_in_r2SCAN_xx_yy_zz": [19.8, 18.3, 15.0], "supercells": {"small": {"atoms": 96, "nearest_image_Å": 10.6}, "main": {"atoms": 144, "nearest_image_Å": 12.4, "matrix": [[-1, 2, -1], [1, 2, 1], [2, -1, -1]], "k_point": [0.23, -0.23, -0.208]}, "large": {"atoms": 288, "nearest_image_Å": 15.9}}}, "notes_on_the_results": {"notes_with_values_in_HSE06_unless_they_name_another_method": ["Mg_Hf–W_Hf(+2) has more bonds between the host's anions than at 0, so its further holes may be held by the rearranged host as much as by the defect.", "Mg_Hf–W_Hf(+3) has a state in which atoms of the host have joined or left their sites to take the further holes, which isn't counted. It would lie under the less positive charges for a Fermi level below 0.49 eV.", "Mg_Hf(+2) has more bonds between the host's anions than at -2, so its further holes may be held by the rearranged host as much as by the defect.", "Mg_Hf(+1) has more bonds between the host's anions than at -2, so its further holes may be held by the rearranged host as much as by the defect.", "Mg_Hf(+1) has a state in which atoms of the host have joined or left their sites to take the further holes, which isn't counted. It would lie under the less positive charges for a Fermi level below 0.79 eV. The state that is given lies 0.19 eV above it.", "Mg_Hf(+2) has a state in which atoms of the host have joined or left their sites to take the further holes, which isn't counted. It would lie under the less positive charges for a Fermi level below 0.81 eV. The state that is given lies 0.86 eV above it.", "W_Hf(-3) has more electrons than such parts usually hold, near the conduction band, so some may be the host's own.", "W_Hf(-4) has a state in which atoms of the host have left their sites, which isn't counted, whether the host or a guest holds the further electrons. It would lie under the more positive charges for a Fermi level above 5.49 eV.", "In HSE06 the host traps a hole by itself, 0.10 eV from the band's edge, so a further one that a defect holds no more than 0.05 eV deeper isn't counted."]}, "run_times": ["search of many r²SCAN relaxations, four at a time, in the small cell, 15 runs (96 atoms): 1,734 to 6,999 s each on 16 vCPUs (AMD EPYC).", "r²SCAN relaxation, in the main cell, 77 runs: 79 to 697 s each on 8 vCPUs (AMD EPYC, Intel Xeon).", "HSE06 band edges, in the primitive cell (12 atoms): 17 s on 32 vCPUs (AMD EPYC).", "r²SCAN band edges, in the primitive cell, 2 runs (12 atoms): 8 to 42 s each on 32 vCPUs (AMD EPYC).", "HSE06 relaxation, in the main cell, 47 runs: 7 to 29 s each on one H100.", "r²SCAN relaxation, in the large cell: 94 s on 32 vCPUs (AMD EPYC).", "r²SCAN relaxation, in the large cell, 5 runs: 8 to 13 s each on one H100.", "PBE0 relaxation, in the main cell, 6 runs: 7 to 14 s each on one H100.", "PBE0 band edges, in the primitive cell (12 atoms): 15 s on 32 vCPUs (AMD EPYC)."]}